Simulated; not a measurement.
{"formula": "Sr2AlRuO6", "space_group": "R-3m", "property": "band gap and magnetic moments under pressure", "method": {"name": "r²SCAN, from cells of slightly less and more volume with the shape and atoms relaxed, at 0 K", "program": "dft", "known_error": "In our tests of r²SCAN on nine mostly stiff crystals without moments, the gap's dE/d ln V was on average 1.0 eV from the measured one and its dE/dP 7 meV per GPa, though a soft crystal's error per GPa can be many times that, and those tests say nothing of a magnet's slopes."}, "notes": ["The remaining notes are on the crystal's structure and ground state.", "r²SCAN can choose the wrong magnetic order, or give one to a crystal that really has none."], "caution": "Some of these results are doubtful; see the notes after them.", "values": {"gap_slope_with_pressure_meV_per_GPa": -11.7, "gap_slope_with_log_volume_eV": 1.68, "least_direct_gap_slope_with_log_volume_eV": 1.29, "log_moment_slope_with_log_volume": 0.19, "hydrostatic_bulk_modulus_GPa": 144}, "structure": {"cell": {"a": 5.51, "c": 27.475}, "sites": [["Sr", "6c", 0, 0, 0.1303], ["Sr", "6c", 0, 0, 0.2835], ["Al", "3a", 0, 0, 0], ["Al", "3b", 0, 0, 0.5], ["Ru", "6c", 0, 0, 0.4085], ["O", "18h", 0.1552, 0.8448, 0.4568], ["O", "18h", 0.1627, 0.8373, 0.039]], "relaxed_in": "r²SCAN", "starting_structure": "a calculated one from the Alexandria database"}, "ground_state": {"method": "r²SCAN", "program": "dft", "energy_above_hull_meV_per_atom": 55, "band_gap_eV": 1.2, "magnetic_order": "antiferromagnetic"}, "notes_on_the_results": {"notes": ["With 2% less and more volume (steps of 0.02 in ln V), and the shape and atoms relaxed, in the same magnetic order, the pressure changes by +3.01 and −2.75 GPa, which is a bulk modulus of 144 GPa. Each 1% of volume changes a by 0.36% and c by 0.28%.", "The r²SCAN gap changes by −35 meV when squeezed and by +33 meV when stretched, so dE/d ln V is 1.68 eV and dE/dP is −11.7 meV per GPa.", "The least direct gap changes by −27 meV when squeezed and by +25 meV when stretched, so its dE/d ln V is 1.29 eV and its dE/dP is −9.0 meV per GPa.", "The integral of the spin density's size, which is 0.29 μB per atom, changes by −0.39% when squeezed and by +0.39% when stretched, so d ln m/d ln V is 0.19.", "A small strain leads to a lower energy, so the structure may be unstable, and these results are for it with its symmetry kept.", "The remaining notes are on the crystal's structure and ground state.", "The crystal lies 55 meV per atom above another structure of this formula, one from Alexandria in space group Fm-3m.", "Without a U, the gap in r²SCAN of a compound with moments on an open d shell can be several times too narrow.", "The ground state leaves out spin–orbit coupling, which is strong on Ru, and can change or remove the moments, and with them the order and any gap."]}, "run_times": {"this_property": ["r²SCAN relaxation in a fixed cell, 5 runs (20 atoms, 196 k-points, spin-polarised): from 17 s (2 steps) to 70 s (4 steps) on 16 vCPUs, summing to 3.8 min.", "r²SCAN single point with band energies, 3 runs (20 atoms, 196 k-points, bands at 27 k-points, spin-polarised): 14 to 41 s each on 16 vCPUs, summing to 88 s.", "Together these used 84 vCPU-minutes."]}}